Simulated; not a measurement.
{"formula": "SmRe4Si2", "space_group": "P4_2/mnm", "property": "electron–phonon coupling and superconductivity", "method": {"name": "An attempt at harmonic phonons and their coupling to the electrons by linear response in r²SCAN, without spin–orbit coupling", "program": "our DFT code", "known_error": "In our tests, several metals that have been made had an imaginary phonon in PBEsol, and of the 48 that didn't, three had one in r²SCAN."}, "notes": ["The remaining notes are on the crystal's structure and ground state.", "A real form can lie above another if it is made at high pressure or temperature. DFT can also misrank two forms, as r²SCAN puts rutile above anatase, and hcp Co above bcc.", "Sm is calculated as trivalent, with its 4f electrons held in the core, so their moment and levels are left out. Its PAW file is pslibrary's, regenerated with an added f projector that was set by agreement with VASP.", "The ground state's values with spin–orbit coupling are our DFT code's without it, plus the changes that VASP finds in r²SCAN, since our DFT code can't add it with our PAW files that hold 4f electrons in the core."], "caution": "The crystal's structure or ground state is in some doubt; see the notes after the results.", "values": {"electron_phonon_coupling_lambda": null, "superconducting_temperature_without_4f_moments_K": null}, "structure": {"cell": {"a": 7.407, "c": 4.125}, "sites": [["Sm", "2a", 0, 0, 0], ["Re", "8i", 0.1576, 0.5929, 0], ["Si", "4f", 0.2903, 0.2903, 0]], "relaxed_in": "r²SCAN", "starting_structure": "a calculated one from the Materials Project"}, "ground_state": {"method": "r²SCAN", "program": "our DFT code", "energy_above_hull_meV_per_atom": 18, "magnetic_order_without_4f_moments": "none"}, "notes_on_the_results": {"notes": ["No value is given. In r²SCAN it has an imaginary harmonic phonon, of 4.5i meV at Γ. The crystal may distort, or be held by its atoms' own motion, or the functional may be wrong. A mode this small can also come from too few k-points. In that phonon, Re has 57% of the atoms' mean square displacement and Si 43%. That displacement is 100% in the plane of a and b. Of the mean square motion between Re and its nearest neighbours (Si and Re), 1% is along the bonds and the rest across them. There were 2 runs, in which the phonons' mesh, the k-points and the Fermi surface's mesh stood for supercells of the following widths. At 13, 27 and 80 Å, a calculated phonon was imaginary, at 1.0i meV. At 15, 30 and 118 Å, a calculated phonon was imaginary, at 4.5i meV. Spin–orbit coupling is left out, which may matter with Re.", "The remaining notes are on the crystal's structure and ground state.", "The crystal lies 18 meV per atom above another structure of this formula, one built by analogy with a form of NdRe₄Si₂, in space group Pnnm."]}, "run_times": {"this_property": ["Our DFT code, r²SCAN single point, 2 runs (14 atoms): 9 s (54 k-points) and 25 s (384 k-points) on 4 vCPUs (Intel Xeon).", "Our DFT code, r²SCAN relaxation (14 atoms, 160 k-points, 5 steps): 11 s on 16 vCPUs (AMD EPYC).", "Our DFT code, r²SCAN DFPT electron–phonon coupling with its ground state, Boltzmann resistivity and Eliashberg equations, completed despite an imaginary phonon (14 atoms, 64 k-points, 8-point q-mesh, 1,728-point fine k- and q-mesh): 55 min on 60 vCPUs (AMD EPYC).", "Our DFT code, r²SCAN DFPT electron–phonon coupling with its ground state, Boltzmann resistivity and Eliashberg equations, stopped early after an imaginary phonon (14 atoms, 96 k-points, 12-point q-mesh): 4.1 min on 60 vCPUs (AMD EPYC).", "Together these used 59 vCPU-hours."]}}